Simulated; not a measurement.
{"formula": "Y3Co7Ga2", "space_group": "R-3m", "property": "magnetocrystalline anisotropy and orbital moments", "method": {"name": "r²SCAN with spin–orbit coupling, in the projected form, by second variation, summed by tetrahedra, without the spins' canting", "program": "dft", "known_error": "On 20 ferromagnetic metals in our tests, given their measured structures and orders, it had the measured easy direction for 16 and the anisotropy constant within a factor of two for 10, but another order can reverse its sign. r²SCAN has no unique form for spins that can tilt. On 60 random magnets with small cells, in the DFT code but with smearing, older PAW data and coarser k-meshes, the spin–orbit part in its multicollinear form, which we trust less, differed from the projected form's by a median of 21%, and had the other sign for 6."}, "notes": ["The anisotropy is for 0 K, and includes the dipolar energy. We haven't tested the orbital moments against measurements.", "The remaining notes are on the crystal's structure and ground state.", "r²SCAN puts the magnetic metals Cr, Fe and Co too low in energy beside many of their compounds, so one that has been made can seem unstable, most of all where that element is among its competing phases.", "r²SCAN can give a metal moments that are too large, or that the real one lacks, and can choose the wrong order."], "values": {"anisotropy_constant_MJ_per_m3": -0.29, "anisotropy_energy_meV_per_magnetic_atom": -0.046, "easy_plane_at_right_angles_to": "c", "direction_is_clear_of_the_k_point_error": true, "orbital_moments_μB": {"spins along c": {"Y2": -0.009, "Co1": 0.083, "Co2": 0.077}, "spins along a": {"Y2": -0.013, "Co1": 0.081, "Co2": 0.08}}}, "structure": {"cell": {"a": 5.158, "c": 23.656}, "sites": [["Y", "3a", 0, 0, 0], ["Y", "6c", 0, 0, 0.1403], ["Co", "3b", 0, 0, 0.5], ["Co", "18h", 0.1643, 0.8357, 0.4165], ["Ga", "6c", 0, 0, 0.3312]], "relaxed_in": "r²SCAN", "starting_structure": "a calculated one from the Alexandria database"}, "ground_state": {"method": "r²SCAN", "program": "dft", "energy_above_hull_meV_per_atom": 84, "magnetic_order": "antiferromagnetic"}, "notes_on_the_results": {"notes": ["In the calculated order, spins are parallel out to 2.61 Å, and opposed in all of the Co2–Co2 pairs at 3.94 Å and in none at 4.21 Å. An element's sites are numbered as they come in the structure. The real crystal's pattern can be another.", "Spin–orbit coupling is added to the collinear state by second variation. In r²SCAN the spin moments within atomic spheres are Y2 ±0.27, Co1 ±1.83, Co2 ±1.44 μB.", "The spins lie in the plane at right angles to c. Along c they cost 0.046 meV per magnetic atom more, so K = −0.285 MJ/m³, to within about 0.011 from the k-points and how they are summed.", "In meV per magnetic atom, the energy along a less that along c is made of −0.0230 from spin–orbit coupling in second variation with smearing, −0.0037 from removing the smearing and −0.0195 from the dipolar fields between the atoms (without a sample's shape). Half the change in each element's spin–orbit energy is Y −0.0004, Co −0.0235, Ga +0.0020. That splits what two elements cause together equally between them, and would add up to the first part if second order were exact.", "Orbital moments are means over a site's atoms, projected on orthogonalised (Löwdin) atomic orbitals, in second variation, and positive where parallel to the atom's spin.", "The dipolar part is summed over the spin density of the run without spin–orbit coupling. It leaves out each atom's field on itself, taking an atom to be all the points that lie nearest to it. With touching spheres as the atoms, it would be −0.0186 meV per magnetic atom, in place of −0.0195.", "In its projected form, r²SCAN sees the spin density only along the direction that is being tested, so a tilt of the spins away from that direction has no exchange field. Symmetry lets the spins cant when they lie along some of these directions. The projected form leaves out the energy of that canting, which can exceed the whole anisotropy, and reverse its sign.", "The finest k-mesh has 784 points. The directions' energies are summed on it by tetrahedra, which have no smearing but converge more slowly with the k-mesh. The density, the spin and orbital moments and the elements' shares have a Gaussian smearing of 0.1 eV. The PAW data and the cutoff, of 561 eV, are the defaults of the DFT code."]}, "run_times": {"this_property": ["r²SCAN single point (24 atoms, 98 k-points, spin-polarised): 37 s on 8 vCPUs (Intel Xeon).", "NumPy and SciPy, dipolar sum over the spin density: 14 s on 8 vCPUs (Intel Xeon).", "r²SCAN single point with force-theorem magnetic anisotropy, continued from the converged state, 2 runs (24 atoms, 98 k-points, spin-polarised): 94 s and 5.1 min (784-point k-mesh for the non-self-consistent bands) on 8 vCPUs (Intel Xeon).", "Together these used 60 vCPU-minutes."]}}